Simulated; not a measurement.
{"formula": "RbCuMn2Cl7", "space_group": "I-4m2", "property": "band gap", "method": {"name": "HSE06, without phonons or spin–orbit coupling", "program": "dft", "known_error": "In our tests HSE06 and r²SCAN disagreed on which magnets are half-metals, as on Co₂MnSi and Co₂FeSi, and we have no test of one spin's gap against measurement."}, "notes": ["HSE06 exaggerates a metal's splitting of the spins, and can make a half-metal of one that really has no such gap, or no moments.", "The calculation keeps the crystal's symmetry, so it could miss a gap that needs orbitals or charges to order, or atoms to pair.", "The remaining notes are on the crystal's structure and ground state.", "r²SCAN binds monovalent Cu in halides too weakly against divalent Cu and the metal, by 0.3 to 0.5 eV for each Cu atom in our tests against measurement. So it makes the real CuCl, CuBr and CuI unstable, and halides with less Cu too stable.", "r²SCAN+U can choose the wrong magnetic order, or give one to a crystal that really has none."], "caution": "The crystal's structure or ground state is in some doubt; see the notes after the results.", "structure": {"cell": {"a": 5.052, "c": 20.339}, "sites": [["Rb", "2a", 0, 0, 0], ["Cu", "2c", 0, 0.5, 0.25], ["Mn", "4e", 0, 0, 0.3752], ["Cl", "2b", 0, 0, 0.5], ["Cl", "4e", 0, 0, 0.255], ["Cl", "4f", 0, 0.5, 0.1349], ["Cl", "4f", 0, 0.5, 0.6126]], "relaxed_in": "r²SCAN+U (U = 1.7 eV on Mn)", "starting_structure": "a calculated one from the Alexandria database"}, "values": {"band_gap_eV": 0.0, "gap_of_one_spin_eV": 5.26, "sizes_of_the_largest_moments_within_atomic_spheres_μB": {"Mn": 4.45, "Cu": 0.7}}, "ground_state": {"method": "r²SCAN+U", "program": "dft", "energy_above_hull_meV_per_atom": 70, "band_gap_eV": 0.0, "magnetic_order": "ferrimagnetic", "kind_of_order_is_decided_in_this_method": false}, "notes_on_the_results": {"notes": ["It is a half-metal in HSE06: the minority spin has a gap of 5.26 eV, with the Fermi level about 1.1 eV above the gap's lower edge.", "In r²SCAN+U it is a half-metal too.", "The remaining notes are on the crystal's structure and ground state.", "The magnetic order is undecided, since the lowest states are too close to rank with confidence.", "The ground state's Fermi level lies about 0.5 eV below a gap of about 3.0 eV, with 1 hole between them for every 11 atoms.", "The crystal comes out as a metal with its U, which suits insulators: a U favours moments, and an order of charges or orbitals that would open a gap can be missed."]}, "run_times": {"this_property": ["HSE06 single point with band energies, 2 runs (11 atoms, 64 k-points, bands at 3 k-points, spin-polarised): 88 s to 1.9 min each on 16 vCPUs (Intel Xeon).", "PBEsol+U single point, 2 runs (11 atoms, 9 k-points, spin-polarised): 7 to 9 s each on 4 vCPUs (Intel Xeon).", "PBEsol+U search for the lowest filling of the orbitals (11 atoms, 9 k-points, spin-polarised, light settings): 21 s on 4 vCPUs (Intel Xeon).", "Together these used 57 vCPU-minutes."]}}